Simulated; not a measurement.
{"material": "bilayer VCl₂", "family": "bilayers of layered halides, oxides and other crystals", "design": {"layer": "VCl2"}, "joint": "bilayer VCl₂", "method": "Two layers in vacuum, at 0 K, with their atoms and lattice relaxed in r²SCAN+rVV10 (PAW, 500 eV, and 700 eV for the lattice). They are also pressed up to 1.2 Å closer and relaxed again, and the lower minimum is kept. Stiffnesses are those between the layers' centres of mass, with each plane of atoms free to move as a whole, and that for shear is the mean of two directions. The parted layers keep the joint's lattice. Where a crystal has two unlike gaps that alternate, only one is calculated. What is given for one layer is the bottom one's, and the top one may differ. A gap under 0.05 eV is given as 0. None is given unless r²SCAN+rVV10's runs agree in each atom's moment and in the direct gap at the zone's centre, and HSE06 keeps the atoms' spins. The starting order of the spins was picked from collinear starts in one layer, in three cells of twice the area, by single points in r²SCAN+rVV10. It needn't be the lowest, or the real crystal's. Another order replaces parallel spins, and a larger cell the layer's own, only if it is over 10 meV lower for each magnetic atom. No other spin state of the atoms, noncollinear order, order between the layers, stacking or charge-density wave is sought. The band gaps weren't checked against measurements.", "check_against_measurements": {"summary": "The gap was compared with those of 43 bulk crystals (Crystallography Open Database), 36 of them with halogens outermost. On the 40 that gave a value it was 0.02 Å too wide on average, and 0.11 Å off in a change between two of them, against 1.0 Å for predicting none. Only three had gaps under 2 Å, which came out about 0.16 Å too narrow, and without them the error is 0.09 Å against 0.46. All but one had at most 8 atoms in a layer's cell, as only half of the list does. The comparison leaves out hydroxides, which are unchecked, and five layers with pnictogens outermost that had been compared earlier, one of which was 1.1 Å wider than its bulk crystal. The stiffnesses were compared with 13 crystals' each, nearly all from a bulk crystal's elastic constants or vibrations, which needn't be a bilayer's. A change in the shear stiffness was off by a factor of 2.3, against 2.7 for predicting none, and one in the normal stiffness by a factor of 2.6, which is no better than predicting none. Without that same pnictogen the factors are 1.5 and 1.9. The work of separation is unchecked.", "properties": {"gap between the layers": {"bar": "met", "least_change_taken_as_resolved": "0.35 Å"}}, "failed": {"normal stiffness": "an error in a change of 0.96 in the logarithm, against a bar of 0.25 and 0.88 for predicting no change"}}, "caution": "Some of these results are doubtful; see the notes after them.", "start": "The layers began as they lie in a crystal whose cell was measured, of space group 164 (the Crystallography Open Database's entry 1528165; Acta Chemica Scandinavica 13, 2146, 1959). Their gap began at 2.92 Å. Once relaxed, they were pressed 1.2 Å closer and relaxed again, which led to the same energy, within 0.002 J/m².", "spins": "In one layer as it began, parallel spins gave a lower energy than none, in r²SCAN+rVV10. Each layer of the joint began with 1 of its 2 magnetic atoms reversed, in a cell of twice the area. In the relaxed bilayer the magnetic atoms' moments, by Hirshfeld's division, have sizes of 2.61 μB on V. The cell's net moment is 0.00 μB.", "k_mesh": [9, 15], "values": {"normal_stiffness_GPa_per_nm": 47.6, "breathing_mode_per_cm": 38.0, "breathing_mode_share_of_rigid_motion": 1.0, "shear_stiffness_GPa_per_nm": 12.2, "shear_modes_per_cm": [18.4, 20.0], "gap_between_outermost_nuclei_angstrom": 3.052, "nearest_atoms": "Cl–Cl", "nearest_distance_angstrom": 3.67, "work_of_separation_J_per_m2": 0.21, "rigid_pull_angstrom_and_J_per_m2": [[-0.3605, 0.0496], [-0.1805, 0.0101], [-0.0005, 0.0], [0.1795, 0.0066], [0.3595, 0.0217], [0.5395, 0.0404], [0.7195, 0.0596], [0.8995, 0.0777], [1.0795, 0.0941]], "one_layer_as_it_lies_in_the_joint": {"method": "HSE06 without spin–orbit coupling", "band_gap_eV": 4.28}, "bilayer": {"method": "HSE06 without spin–orbit coupling", "band_gap_eV": 4.23}}, "structure_before_relaxing": {"lattice_angstrom": [[6.2354, 0.0, 0.0], [0.0, 3.6, 0.0], [0.0, 0.0, 25.92]], "symbols": ["V", "Cl", "Cl", "V", "Cl", "Cl", "V", "Cl", "Cl", "V", "Cl", "Cl"], "positions_angstrom": [[0.0, 0.0, 10.045], [2.078, 0.0, 8.587], [1.039, 1.8, 11.502], [3.118, 1.8, 10.045], [5.196, 1.8, 8.587], [4.157, 0.0, 11.502], [0.0, 0.0, 15.875], [2.078, 0.0, 14.417], [1.039, 1.8, 17.332], [3.118, 1.8, 15.875], [5.196, 1.8, 14.417], [4.157, 0.0, 17.332]], "layer": [0, 0, 0, 0, 0, 0, 1, 1, 1, 1, 1, 1], "starting_moments_muB": [2.0, 0.0, 0.0, -2.0, 0.0, 0.0, 2.0, 0.0, 0.0, -2.0, 0.0, 0.0]}, "structure": {"lattice_angstrom": [[6.0383, 0.0, 0.0], [0.0, 3.6044, 0.0], [0.0, 0.0, 22.68]], "symbols": ["V", "Cl", "Cl", "V", "Cl", "Cl", "V", "Cl", "Cl", "V", "Cl", "Cl"], "positions_angstrom": [[0.053, 0.0, 8.42], [2.095, 0.0, 7.023], [1.03, 1.802, 9.814], [3.072, 1.802, 8.42], [5.114, 1.802, 7.023], [4.049, 0.0, 9.814], [-0.053, 0.0, 14.26], [1.99, 0.0, 12.866], [0.924, 1.802, 15.658], [2.966, 1.802, 14.26], [5.009, 1.802, 12.866], [3.944, 0.0, 15.658]], "layer": [0, 0, 0, 0, 0, 0, 1, 1, 1, 1, 1, 1], "moments_muB": [2.61, -0.04, 0.04, -2.61, 0.04, -0.04, 2.61, -0.04, 0.04, -2.61, 0.04, -0.04]}, "notes_on_the_results": {"warnings": ["The band gaps are those of this static order of the spins, and the bilayer's can depend strongly on the order between its layers. r²SCAN and HSE06 can give ordered moments, and with them a gap, to a crystal that is really a metal."]}, "run_times": ["r²SCAN+rVV10 single points (3 atoms): 8 s on 4 vCPUs (AMD EPYC).", "r²SCAN+rVV10 single points (3 atoms): 6 s on 16 vCPUs (AMD EPYC).", "r²SCAN+rVV10 relaxation of the lattice in the DFT code, 2 runs (12 atoms): 94 to 95 s each on 32 vCPUs (AMD EPYC, Intel Xeon).", "r²SCAN+rVV10 relaxation, 3 runs (6 to 12 atoms): 8 to 78 s each on 32 vCPUs (Intel Xeon).", "r²SCAN+rVV10 single points, 23 runs (12 atoms): 10 to 51 s each on 32 vCPUs (AMD EPYC, Intel Xeon).", "r²SCAN+rVV10 and HSE06 band edges, 2 runs (6 to 12 atoms): 98 to 134 s each on 16 vCPUs (AMD EPYC, Intel Xeon)."]}